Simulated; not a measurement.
{"formula": "La2PdPtSn4", "space_group": "Pm", "property": "Mössbauer parameters", "of": {"nucleus": "119Sn"}, "method": {"name": "r²SCAN", "program": "dft", "known_error": "In our tests its isomer shifts missed 27 measured ones by 0.12 mm/s on average, and its splittings were typically a quarter off, and too large for tin(II)."}, "notes": ["The parameters are for atoms at rest. Velocities are for the γ ray of 23.87 keV. The splitting has the sign of eQVzz, for the excited level's tabulated quadrupole moment Q of −132 mb (Stone, IAEA, INDC(NDS)-0833, 2021). A site's number counts its element's sites in the structure's order.", "The isomer shift is against CaSnO₃ or SnO₂, from the density at the nucleus by a straight line that is fitted to the measured shifts of 27 sites. How well it ranks similar crystals hasn't been tested.", "Spin–orbit coupling is left out, which can move the gradients at and beside Pt and Sn. In our tests it moved some heavy elements' by next to nothing, and Bi's in Bi₂Se₃ by over half."], "structure": {"cell": {"a": 4.627, "b": 4.594, "c": 9.761, "beta": 102.34}, "sites": [["La", "1a", 0, 0, 0], ["La", "1b", 0.2815, 0.5, 0.4456], ["Pd", "1a", 0.8162, 0, 0.5752], ["Pt", "1b", 0.4773, 0.5, 0.8718], ["Sn", "1a", 0.3855, 0, 0.7223], ["Sn", "1a", 0.7703, 0, 0.3027], ["Sn", "1b", 0.511, 0.5, 0.1434], ["Sn", "1b", 0.9047, 0.5, 0.722]], "relaxed_in": "r²SCAN", "starting_structure": "a calculated one from the Open Quantum Materials Database"}, "values": {"sites": {"Sn1": {"isomer_shift_mm_per_s": 1.74, "quadrupole_splitting_mm_per_s": 1.16, "Vzz_1e21_V_per_m2": -13.9, "asymmetry": 0.28, "Vzz_axis": "at 59° to its shortest bond (to Pd)"}, "Sn2": {"isomer_shift_mm_per_s": 1.95, "quadrupole_splitting_mm_per_s": 1.29, "Vzz_1e21_V_per_m2": -15.3, "asymmetry": 0.31, "Vzz_axis": "at 28° to its shortest bond (to Pd)"}, "Sn3": {"isomer_shift_mm_per_s": 1.93, "quadrupole_splitting_mm_per_s": 1.21, "Vzz_1e21_V_per_m2": -14.4, "asymmetry": 0.28, "Vzz_axis": "at 27° to its shortest bond (to Pt)"}, "Sn4": {"isomer_shift_mm_per_s": 1.74, "quadrupole_splitting_mm_per_s": 1.16, "Vzz_1e21_V_per_m2": -14.0, "asymmetry": 0.01, "Vzz_axis": "at 59° to its shortest bond (to Pd)"}}, "mean_isomer_shift_mm_per_s": 1.84}, "ground_state": {"method": "r²SCAN", "program": "dft", "energy_above_hull_meV_per_atom": 4, "magnetic_order": "none"}, "notes_on_the_results": {"notes": ["By Löwdin's projections, Sn2's valence shell holds 1.38 s and 2.88 p electrons, of which the p orbital along the axis of Vzz holds 1.10 electrons, and the two across it 0.89 each on average; Sn3's valence shell holds 1.39 s and 2.86 p electrons, of which the p orbital along the axis of Vzz holds 1.07 electrons, and the two across it 0.89 each on average; Sn4's valence shell holds 1.37 s and 2.78 p electrons, of which the p orbital along the axis of Vzz holds 1.06 electrons, and the two across it 0.86 each on average. These counts move charge from anions to cations, so they compare only between sites with like neighbours, and to about 0.03 electron. In our tests such counts followed large changes of a gradient, but not always those of about 10%. In a few test crystals an s electron was worth about +3.6 mm/s of shift, and a p electron −0.4."]}, "run_times": {"this_property": ["r²SCAN single point with electric field gradients, 2 runs (8 atoms): 36 s (968 k-points) and 58 s (1,890 k-points) on 16 vCPUs (AMD EPYC).", "r²SCAN single point (8 atoms, 432 k-points): 21 s on 16 vCPUs (AMD EPYC).", "Together these used 31 vCPU-minutes."]}}